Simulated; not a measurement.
{"formula": "Pt8Ga2Si", "space_group": "C2/m", "property": "orbital make-up of the electronic states", "method": {"name": "r²SCAN, with Löwdin's projections of the states", "program": "our DFT code", "known_error": "In our tests on 61 crystals, our DFT code and VASP agreed within 0.05 eV on a centre and 1 point on a share nine times in ten, but another choice of orbitals often changes a share by 10 to 60% of itself, and typically moves a centre by 0.1 eV, or by 0.3 for an early metal's d and 0.7 for a metal's p."}, "notes": ["Our DFT code projects the states on free atoms' orbitals, made orthogonal by Löwdin's method, and our own script averages over energy, so counts and shares are approximate.", "A shell's centre is the mean energy of the middle 80% of its filled states, over all its element's atoms, and its marks are the means around their 10% and 90% points. Its count includes its share of the bonds, so a formally empty shell has one too.", "Energies are from the Fermi level, and states are counted down to −12 eV, or −17 for Ga 4s, Ga 4p and Si 3p. A shell may have gaps between its marks, so its centre is a mean and needn't be a level. Weight in a distant band can pull a mark far out, and the centre too.", "Densities of states are of both spins, and are converged to about 5%, except beside narrow peaks and in dips. Those at the Fermi level are averaged over about 0.1 eV, so beside a steep edge they take in its tail.", "The rest of the states lies in shells that aren't named, such as most elements' outer s, or in no orbital, as between the atoms. Most metals' empty p shells aren't projected on, so their neighbours' counts and shares take in part of that weight.", "These states are calculated without spin–orbit coupling, which would split Pt 5d."], "values": {"filled_shells": {"Pt 5d": {"electrons_per_atom": 9.0, "centre_eV": -3.38, "lower_mark_eV": -5.9, "upper_mark_eV": -1.1}, "Ga 4s": {"electrons_per_atom": 1.2, "centre_eV": -7.66, "lower_mark_eV": -9.7, "upper_mark_eV": -1.9}, "Ga 4p": {"electrons_per_atom": 2.3, "centre_eV": -4.62, "lower_mark_eV": -7.5, "upper_mark_eV": -1.1}, "Si 3p": {"electrons_per_atom": 2.7, "centre_eV": -5.48, "lower_mark_eV": -7.3, "upper_mark_eV": -1.6}}, "states_at_the_fermi_level_per_eV_per_atom": 0.4, "mean_states_per_eV_per_atom_in_ranges_from_the_fermi_level": {"−1.5 to 0 eV": 0.79, "−0.3 to 0 eV": 0.47, "0 to 0.3 eV": 0.34, "0 to 1.5 eV": 0.3}, "shares_at_the_fermi_level_percent": {"Pt 5d": 77, "Ga 4p": 7, "Si 3p": 3, "Ga 4s": 2, "the rest": 11}, "states_at_the_fermi_level_per_eV_per_atom_of_its_element": {"Pt 5d": 0.42, "Ga 4s": 0.045, "Ga 4p": 0.16, "Si 3p": 0.11}}, "structure": {"cell": {"a": 16.27, "b": 3.951, "c": 5.482, "beta": 106.72}, "sites": [["Pt", "4i", 0.1071, 0, 0.4098], ["Pt", "4i", 0.143, 0, 0.9551], ["Pt", "4i", 0.2815, 0, 0.7021], ["Pt", "4i", 0.4818, 0, 0.2459], ["Ga", "4i", 0.321, 0, 0.2801], ["Si", "2a", 0, 0, 0]], "relaxed_in": "r²SCAN", "starting_structure": "a calculated one from the Alexandria database"}, "ground_state": {"method": "r²SCAN", "program": "our DFT code", "energy_above_hull_meV_per_atom": 62, "magnetic_order": "none"}, "notes_on_the_results": {"notes": ["Within 1.5 eV of the Fermi level the density of states, per eV and atom and averaged over about 0.1 eV, is highest (1.43) at the lower end of that range. Within 1.5 eV of the Fermi level it is lowest (0.23) at +1.15 eV."]}, "run_times": {"this_property": ["Our DFT code, r²SCAN single point with density of states (11 atoms, 567 k-points, 3,757-point k-mesh for the density of states): 1.9 min on 16 vCPUs (Intel Xeon)."]}}